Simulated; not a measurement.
{"property": "hyperfine couplings of a paramagnetic defect, as ESR and ENDOR would see them", "host": "diamond", "formula": "C", "defect": "In on a site of C", "symbol": "In_C", "charge": 0, "spin_S": "1/2", "method": "Every coupling is calculated by DFT, and not measured, in the plane-wave PAW program VASP 6.6.1 (a patched build), with the tensors as in Szász, Hornos, Marsman and Gali (Phys. Rev. B 88, 075202). Each is under its method's name: the screened hybrid HSE06; DD-PBE0, an unscreened hybrid with a share of 1/ε∞ = 0.173 of exact exchange (with ε∞ from r²SCAN in our DFT code); the meta-GGA r²SCAN; or the GGA PBEsol. With less exact exchange a trapped carrier tends to spread further. The cell has 216 sites, on r²SCAN's lattice from our DFT code, with the Γ point alone, a cutoff of 400 eV and the PAW files C and In_d. The starting structure and the spin came from an earlier search over sites, shapes and spins, in r²SCAN and HSE06 in our DFT code. HSE06 relaxed it at that spin, aiming at forces under 0.05 eV/Å. Each method was then made self-consistent at that one structure and spin, from HSE06's orbitals. The contact term includes VASP's perturbative term for the core's polarisation at C, which VASP finds with a GGA's potential in every method. It leaves out the frozen core's polarisation at In. The calculation is scalar-relativistic, with no spin–orbit coupling, and so has no g shift and no orbital term. It has no vibrations either. Nuclear spins, moments and abundances are from EasySpin's table, after Stone (IAEA INDC(NDS)-0658 and 0650).", "lab_check": "For nuclei other than transition-metal guests' own, the method passed its check against 73 measured couplings of 45 centres: HSE06's median error in a coupling's size was 7%, with 65 within 30%. DD-PBE0's was 7%, r²SCAN's 10% and PBEsol's 19%. HSE06's median error in 16 measured quadrupole couplings' sizes was 8%, and 58 of 71 centres had the point group of their source's model. Signs weren't checked, and many of the measured values were read from abstracts or from others' tables. Another 8 measured centres have no finished calculation.", "known_error": "In tests in HSE06 on a few centres, the largest coupling of the atom with the most spin changed by up to 7% in a cell twice as large (5 centres, in SiC, AlN, Si₃N₄ and HfO₂), by up to 3% with a higher cutoff and finer grids (9 centres), and by under 1% when relaxed further (10). In the first two of those tests, weaker couplings changed by up to 11% and 6%. All of those were at the Γ point. For five more centres in smaller cells of InGaZnO₄, In₂O₃ and ZnO, three of them at a mean-value point, the higher cutoff and finer grids changed none by over 4%. In narrower gaps the spin reaches further, and the errors are larger: for Se⁺ in Si, in PBEsol, 512 sites on a mesh changed the nearest Si's coupling by about 20%, and a weaker one by over a factor of two. Each PAW file was tested on a few small radicals or free ions, against all-electron X2C in PySCF in the same functional, with the coupling's operator by our own code. Each isotope below has VASP's error in a for the worst test with s-like spin, and for the worst with pure p or d spin, whose a comes from polarisation alone, where there was such a test. Those errors are percentages of the all-electron HSE06 value, and a positive one lies on the side away from zero. With p or d spin, much of r²SCAN's and PBEsol's difference from HSE06 in a is this error in the core's treatment, so b and the atoms' spins compare the functionals more fairly. The field gradients weren't tested in that way. Quadrupole couplings of B, Zn, Ga, Ge and In may be somewhat off. Searching 47 defects again, with three times the random moves, found a state that was over 0.1 eV lower at 5 of their 154 stable charges (3%), all in oxides.", "definitions": "Couplings are for H = S·A·I, with the state's whole spin S, and include the sign of the isotope's magnetic moment. The isotropic part a is the contact term. The axial part b is half of the dipolar principal value of largest size, so an axial tensor has a + 2b along its axis and a − b across it. At g = 2, 28.0 MHz splits a line by 1 mT. Vzz is the electric field gradient's principal value of largest size, and η is |Vxx − Vyy|/|Vzz|. In the methods other than HSE06, b and Vzz are from the principal values whose axes lie nearest to HSE06's. An atom's spin is the net spin, in electrons, of all the space that is nearer to it than to any other atom, so a vacancy's is shared among its neighbours. The parts by angular momentum are those within its PAW sphere, which misses much of a diffuse orbital and can take in some of a neighbour's. Places are in Å from the defect's middle. They and the axes are in the Cartesian frame of the primitive cell below. A small v is a vacancy.", "notes": ["A list of an atom's neighbours stops at twelve, so more can lie within its range of lengths."], "structure_in_HSE06": {"in_words": "One In lies on a 4-fold site of C, with 12 C at 1.89 to 2.61 Å.", "atoms_as_element_x_y_z_spin": ["In 0.00 0.00 0.00 0.08", "C 1.07 -1.07 -1.13 0.04", "C 1.07 1.14 1.07 0.04", "C -1.14 -1.07 1.07 0.04", "C -1.13 1.13 -1.12 0.43"]}, "spin_on_all_atoms_by_element": {"HSE06": {"C": 0.92, "In": 0.08}, "DD-PBE0": {"C": 0.92, "In": 0.08}, "r²SCAN": {"C": 0.93, "In": 0.07}, "PBEsol": {"C": 0.92, "In": 0.08}}, "isotopes": {"¹¹⁵In": {"I": "9/2", "γ/2π_MHz/T": 9.386, "Q_barn": 0.77, "natural_abundance_percent": 95.71, "tests_on_radicals": {"with s-like spin": {"all_electron_a_in_HSE06_MHz": 3007, "VASP's_error_percent": {"HSE06": -3, "r²SCAN": 0, "PBEsol": 1}}, "with pure p spin": {"all_electron_a_in_HSE06_MHz": -489, "VASP's_error_percent": {"HSE06": -3, "r²SCAN": 2, "PBEsol": -2}}, "VASP's_error_in_b_in_HSE06_percent": 0}}, "¹³C": {"I": "1/2", "γ/2π_MHz/T": 10.708, "natural_abundance_percent": 1.07, "tests_on_radicals": {"with s-like spin": {"all_electron_a_in_HSE06_MHz": 288, "VASP's_error_percent": {"HSE06": 1, "r²SCAN": 9, "PBEsol": 5}}, "with pure p spin": {"all_electron_a_in_HSE06_MHz": 83.2, "VASP's_error_percent": {"HSE06": 5, "r²SCAN": 40, "PBEsol": 19}}, "VASP's_error_in_b_in_HSE06_percent": 3}}}, "about_the_shells": "No symmetry was imposed on the runs. The approximate point group has those of the crystal's operations that keep the nearby atoms within 0.07 Å (0.2 Å in a flexible network, if its bonds match), and the main spins and their couplings within 15%, in HSE06 or on a mesh if one was run. Spins and tensors are averaged over it, since the supercell and its k-point often have less symmetry than the defect. Where they split like nuclei by more than that, the group found is too low. A shell is the nuclei of one element that lie about as far from the defect's middle and whose principal values match within about 5% of the largest, by symmetry or by chance. Its values are their mean, and its place, neighbours and axis are those of one of them. Only the defect's own atoms, those with the most spin and the most strongly coupled are given, and none that lies nearly as close to the defect's image in the next cell. The values are for one frozen structure, whose spin can be gathered on fewer atoms than ESR finds. A real centre that hops or tunnels between like distortions shows their average, and one on another of the host's sites may differ.", "approximate_point_group": "C3v", "shells": [{"nucleus": "¹¹⁵In", "count": 1, "role": "the defect's own", "place_Å": "0.00 0.00 0.00", "from_the_nearest_atom_with_the_most_spin_Å": 1.95, "neighbours": "12 C at 1.89 to 2.61 Å", "spin_on_each_atom": {"HSE06": 0.077, "DD-PBE0": 0.077, "r²SCAN": 0.07, "PBEsol": 0.076}, "spin_in_its_sphere_in_HSE06": {"s": -0.007, "p": 0.127, "d": 0.043}, "isotropic_a_MHz": {"HSE06": -364, "DD-PBE0": -313, "r²SCAN": -321, "PBEsol": -119}, "axial_b_MHz": {"HSE06": 151, "DD-PBE0": 147, "r²SCAN": 137, "PBEsol": 133}, "principal_values_in_HSE06_MHz": [-515, -515, -61.8], "axis_of_b_in_HSE06": "0.58 -0.58 0.58", "quadrupole_coupling_eQVzz/h_MHz": {"HSE06": 811, "DD-PBE0": 787, "r²SCAN": 754, "PBEsol": 706}, "η_in_HSE06": 0.0}, {"nucleus": "¹³C", "count": 1, "role": "the one with the most spin in HSE06", "place_Å": "-1.13 1.13 -1.12", "neighbours": "3 C at 1.49 Å and 1 In at 1.95 Å", "spin_on_each_atom": {"HSE06": 0.434, "DD-PBE0": 0.413, "r²SCAN": 0.406, "PBEsol": 0.338}, "spin_in_its_sphere_in_HSE06": {"s": 0.018, "p": 0.289}, "isotropic_a_MHz": {"HSE06": 61.8, "DD-PBE0": 53.0, "r²SCAN": 83.1, "PBEsol": 31.1}, "core's_part_of_a_in_HSE06_MHz": -64.1, "axial_b_MHz": {"HSE06": 53.4, "DD-PBE0": 51.1, "r²SCAN": 51.8, "PBEsol": 41.9}, "principal_values_in_HSE06_MHz": [169, 8.39, 8.39], "axis_of_b_in_HSE06": "0.58 -0.58 0.58"}, {"nucleus": "¹³C", "count": 3, "place_Å": "-2.73 0.91 -2.73", "from_the_nearest_atom_with_the_most_spin_Å": 2.27, "neighbours": "4 C at 1.52 to 1.55 Å", "spin_on_each_atom": {"HSE06": 0.043, "DD-PBE0": 0.042, "r²SCAN": 0.042, "PBEsol": 0.039}, "spin_in_its_sphere_in_HSE06": {"s": 0.005, "p": 0.028}, "isotropic_a_MHz": {"HSE06": 29.6, "DD-PBE0": 28.0, "r²SCAN": 31.2, "PBEsol": 23.3}, "core's_part_of_a_in_HSE06_MHz": -5.58, "axial_b_MHz": {"HSE06": 5.81, "DD-PBE0": 5.7, "r²SCAN": 5.79, "PBEsol": 5.18}, "principal_values_in_HSE06_MHz": [41.2, 23.9, 23.6], "axis_of_b_in_HSE06": "0.63 -0.46 0.63"}, {"nucleus": "¹³C", "count": 3, "place_Å": "-1.84 0.03 -1.84", "from_the_nearest_atom_with_the_most_spin_Å": 1.49, "neighbours": "4 C at 1.49 to 1.56 Å", "spin_on_each_atom": {"HSE06": 0.006, "DD-PBE0": 0.008, "r²SCAN": 0.005, "PBEsol": 0.013}, "spin_in_its_sphere_in_HSE06": {"s": -0.002, "p": -0.002}, "isotropic_a_MHz": {"HSE06": -17.5, "DD-PBE0": -15.7, "r²SCAN": -15.4, "PBEsol": -10.9}, "core's_part_of_a_in_HSE06_MHz": -0.11, "axial_b_MHz": {"HSE06": 2.32, "DD-PBE0": 2.36, "r²SCAN": 2.37, "PBEsol": 2.38}, "principal_values_in_HSE06_MHz": [-20.6, -18.9, -12.8], "axis_of_b_in_HSE06": "0.68 -0.26 0.68"}, {"nucleus": "¹³C", "count": 3, "place_Å": "1.07 -1.07 -1.13", "from_the_nearest_atom_with_the_most_spin_Å": 3.11, "neighbours": "3 C at 1.49 to 1.51 Å and 1 In at 1.89 Å", "spin_on_each_atom": {"HSE06": 0.04, "DD-PBE0": 0.04, "r²SCAN": 0.04, "PBEsol": 0.039}, "spin_in_its_sphere_in_HSE06": {"s": 0.001, "p": 0.027}, "isotropic_a_MHz": {"HSE06": 2.53, "DD-PBE0": 1.91, "r²SCAN": 3.75, "PBEsol": 0.74}, "core's_part_of_a_in_HSE06_MHz": -6.0, "axial_b_MHz": {"HSE06": 5.44, "DD-PBE0": 5.45, "r²SCAN": 5.65, "PBEsol": 5.13}, "principal_values_in_HSE06_MHz": [13.4, -3.07, -2.75], "axis_of_b_in_HSE06": "-0.69 0.69 0.23"}, {"nucleus": "¹³C", "count": 3, "place_Å": "-0.02 3.60 -3.59", "from_the_nearest_atom_with_the_most_spin_Å": 3.66, "neighbours": "4 C at 1.52 to 1.54 Å", "spin_on_each_atom": {"HSE06": 0.011, "DD-PBE0": 0.01, "r²SCAN": 0.011, "PBEsol": 0.01}, "spin_in_its_sphere_in_HSE06": {"s": 0.001, "p": 0.007}, "isotropic_a_MHz": {"HSE06": 6.68, "DD-PBE0": 6.4, "r²SCAN": 7.22, "PBEsol": 5.49}, "core's_part_of_a_in_HSE06_MHz": -1.35, "axial_b_MHz": {"HSE06": 1.68, "DD-PBE0": 1.66, "r²SCAN": 1.76, "PBEsol": 1.59}, "principal_values_in_HSE06_MHz": [10.0, 5.06, 4.94], "axis_of_b_in_HSE06": "-0.32 -0.67 0.67"}, {"nucleus": "¹³C", "count": 3, "place_Å": "2.69 -2.69 -0.91", "from_the_nearest_atom_with_the_most_spin_Å": 5.41, "neighbours": "4 C at 1.52 to 1.55 Å", "spin_on_each_atom": {"HSE06": 0.008, "DD-PBE0": 0.008, "r²SCAN": 0.009, "PBEsol": 0.01}, "spin_in_its_sphere_in_HSE06": {"s": 0.001, "p": 0.005}, "isotropic_a_MHz": {"HSE06": 5.25, "DD-PBE0": 5.22, "r²SCAN": 5.79, "PBEsol": 4.95}, "core's_part_of_a_in_HSE06_MHz": -1.07, "axial_b_MHz": {"HSE06": 1.22, "DD-PBE0": 1.27, "r²SCAN": 1.37, "PBEsol": 1.4}, "principal_values_in_HSE06_MHz": [7.68, 4.09, 3.98], "axis_of_b_in_HSE06": "0.68 -0.68 -0.28"}], "agreement_between_methods": {"about": "Each is against HSE06. The overlap is 1 − Σ|s − s′|/Σ(|s| + |s′|) over all atoms, and is 1 where their spins are the same. The counts and the mean are over the shells above that have a principal value of 5 MHz or more in HSE06, and the mean is of the changes' sizes, in the principal value whose axis lies nearest to that of HSE06's largest.", "DD-PBE0": {"overlap_of_the_atoms'_spins": 0.98, "shells_with_the_same_sign_of_a": "7 of 7", "same_strongest_shell": true, "mean_change_in_the_largest_principal_value_percent": 6}, "r²SCAN": {"overlap_of_the_atoms'_spins": 0.96, "shells_with_the_same_sign_of_a": "7 of 7", "same_strongest_shell": true, "mean_change_in_the_largest_principal_value_percent": 10}, "PBEsol": {"overlap_of_the_atoms'_spins": 0.89, "shells_with_the_same_sign_of_a": "7 of 7", "same_strongest_shell": true, "mean_change_in_the_largest_principal_value_percent": 24}}, "host_crystal": {"space_group": "Fd-3m", "primitive_cell_Å": ["0.0000 1.7799 -1.7799", "-1.7799 -1.7799 0.0000", "0.0000 1.7799 1.7799"], "supercell_matrix": [[-3, 0, 3], [-3, 0, -3], [-3, -6, -3]], "nearest_image_Å": 10.7}, "run_times": ["a rough start in PBEsol or PBEsol+U, an HSE06 relaxation, and the couplings in HSE06 and then in the three other methods, in VASP (216 atoms): 3,088 s on 16 vCPUs (AMD EPYC)."]}